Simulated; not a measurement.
{"formula": "NbN", "space_group": "P-6m2", "property": "dilute substitutional solute", "of": {"solute": "Al"}, "method": {"name": "r²SCAN supercell, relaxed in a fixed cell and corrected for its strain", "program": "dft", "known_error": "In pure non-magnetic metals, plain r²SCAN missed 22 measured heats of solution by 0.13 eV on average and up to 0.5, 32 changes of volume by 0.6 Å³ and up to 3.8, with transition metals' the worst, and 18 bindings with a vacancy by 0.07 eV and up to 0.2, and all three heats at saturation were 0.3 to 0.7 eV too high; no compound was checked."}, "notes": ["One atom of Al took the place of one of Nb or N in a supercell of 64 atoms that repeats every 9.7 Å, and the atoms were relaxed in the fixed cell. Each of two unlike sites was calculated.", "No site between the atoms was calculated. Each relaxation kept its starting symmetry, so a lower form with less would have been missed. Zero-point motion and the entropy of vibrations are left out.", "The remaining notes are on the crystal's structure and ground state.", "A real form can lie above another if it is made at high pressure or temperature. DFT can also misrank two forms, as r²SCAN puts rutile above anatase, and hcp Co above bcc."], "values": {"replaces": "Nb", "heat_of_solution_from_its_element_eV": 1.15, "chemical_potential_of_the_replaced_atom_for_that_heat_from_its_element_eV": -1.63, "heat_of_solution_at_saturation_eV": 3.39, "change_of_volume_Å3_per_solute_atom": -3.0}, "structure": {"cell": {"a": 2.953, "c": 2.877}, "sites": [["Nb", "1a", 0, 0, 0], ["N", "1d", "1/3", "2/3", 0.5]], "relaxed_in": "r²SCAN", "starting_structure": "a calculated one from the Materials Project"}, "ground_state": {"method": "r²SCAN", "program": "dft", "energy_above_hull_meV_per_atom": 6, "magnetic_order": "none"}, "notes_on_the_results": {"notes": ["Its heat of solution on Nb is 1.15 eV, counted from fcc Al (space group Fm-3m). That is for the growth of the host that favours the solute most, with a chemical potential, counted from the element at 0 K, of −1.63 eV for Nb, in equilibrium with N₂ gas at 1000 K and 1 bar. It would be 6.83 eV on N, in the growth that favours each. So those differences aren't site preferences. In a growth in which the host is poorest in Nb, the Al prefers the site of Nb to that of N by 6.82 eV. In a growth in which the host is poorest in N, the Al prefers the site of Nb to that of N by 4.53 eV. At saturation the heat on Nb is 3.39 eV, with chemical potentials, counted from the elements at 0 K, of −1.09 eV for Al and −0.49 eV for Nb, in equilibrium with solid AlN from the Materials Project. The higher that is, the less dissolves.", "Relaxing moves the nearest atoms: 6 N by under 0.01 Å on average. By the cell's stress and the host's bulk modulus, each atom of Al would shrink the crystal by 3.0 Å³, or 27% of a mean atom's volume. No moment was put on the solute.", "The remaining notes are on the crystal's structure and ground state.", "The crystal lies 6 meV per atom above another structure of this formula, one built by analogy with a form of TaN, in space group P-62m."]}, "run_times": {"this_property": ["Choice of a supercell: 4 s on 16 vCPUs (AMD EPYC).", "r²SCAN single point, 3 runs (2 atoms, 6,912 k-points): 8 to 14 s each on 4 vCPUs (AMD EPYC), summing to 32 s.", "r²SCAN single point, 4 runs (64 atoms): from 76 s (3×3×3 k-mesh, spin-polarised) to 2.3 min (6×6×6 k-mesh) on 16 vCPUs (AMD EPYC), summing to 7.2 min.", "r²SCAN relaxation in a fixed cell, 4 runs (64 atoms, 3×3×3 k-mesh): from 38 s (4 steps) to 57 s (5 steps) on 16 vCPUs (AMD EPYC), summing to 3.1 min.", "Together these used 2.8 vCPU-hours.", "Its runs, timed or not, include those on the perfect crystal, but not any shared ones behind its elements' energies and its competing phases."]}}